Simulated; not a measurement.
{"formula": "Ga7AlO12", "space_group": "P-1", "property": "Seebeck coefficient against doping and temperature", "of": {"carriers": "holes"}, "method": {"name": "Boltzmann equation at a constant relaxation time, on HSE06's bands with spin–orbit coupling, as our own script fitted them to its levels and r²SCAN's", "program": "The DFT code and BoltzTraP2 26.3.1"}, "notes": ["BoltzTraP2 interpolated the bands from 270 k-points that symmetry leaves distinct, and misses further points near the edges by about 2 meV.", "Each mass is that of one parabolic band with as many holes and the same conductivity or Seebeck coefficient.", "The values without an axis are for grains of all orientations side by side. In so low a symmetry the axes are the conductivity's principal ones, which are found anew at each doping and temperature.", "While one sign of carrier conducts, the coefficient depends on how the relaxation time changes with energy, and not on its length. The second set of values has scattering in proportion to the density of states, which in doped crystals missed measurements by more, nearly always falling short, and sometimes had the wrong sign.", "Doping only moves the Fermi level in the static crystal's bands, which is crude at 10²¹ per cm³. Phonon drag and polarons are left out, and whether the crystal can be so doped or so heated isn't calculated.", "The remaining notes are on the crystal's structure and ground state.", "The gap in r²SCAN is typically 20 to 30% too narrow, by our tests."], "caution": "Some of these results are doubtful; see the notes after them.", "values": {"net_doping_per_cm3": [1e+18, 1e+19, 1e+20, 1e+21], "seebeck_coefficient_microvolt_per_K": {"300 K": [717, 519, 323, 139], "600 K": [791, 593, 394, 200], "900 K": [825, 627, 429, 231]}, "seebeck_coefficient_with_scattering_by_density_of_states_microvolt_per_K": {"300 K": [659, 461, 266, 93], "600 K": [753, 555, 358, 171], "900 K": [802, 604, 406, 212]}, "seebeck_coefficient_by_axis_microvolt_per_K": {"best conducting": {"300 K": [727, 529, 332, 145], "600 K": [794, 596, 398, 201], "900 K": [824, 626, 427, 229]}, "second": {"300 K": [706, 507, 310, 128], "600 K": [784, 586, 388, 195], "900 K": [822, 624, 425, 229]}, "third": {"300 K": [708, 510, 314, 138], "600 K": [793, 594, 397, 204], "900 K": [837, 639, 441, 246]}}, "conductivity_over_relaxation_time_1e18_per_ohm_m_s": {"300 K": [0.0074, 0.074, 0.73, 6.6], "600 K": [0.0056, 0.056, 0.56, 5.2], "900 K": [0.0046, 0.045, 0.45, 4.3]}, "conductivity_over_relaxation_time_by_axis_1e18_per_ohm_m_s": {"best conducting": {"300 K": [0.012, 0.12, 1.2, 11], "600 K": [0.0096, 0.096, 0.95, 9.0], "900 K": [0.0078, 0.078, 0.78, 7.4]}, "second": {"300 K": [0.0071, 0.071, 0.7, 5.9], "600 K": [0.005, 0.05, 0.49, 4.5], "900 K": [0.0039, 0.039, 0.39, 3.7]}, "third": {"300 K": [0.0031, 0.031, 0.3, 2.6], "600 K": [0.0023, 0.023, 0.22, 2.1], "900 K": [0.0019, 0.019, 0.19, 1.8]}}, "fermi_level_below_the_valence_band_top_eV": {"300 K": [-0.15, -0.09, -0.03, 0.04], "600 K": [-0.37, -0.25, -0.13, 0.0], "900 K": [-0.6, -0.42, -0.24, -0.05]}, "conductivity_mass_in_electron_masses": {"300 K": [3.8, 3.8, 3.8, 4.3], "600 K": [5.0, 5.0, 5.1, 5.5], "900 K": [6.2, 6.2, 6.2, 6.6]}, "seebeck_mass_in_electron_masses": {"300 K": [5.7, 5.7, 5.7, 5.5], "600 K": [5.0, 5.0, 5.0, 4.8], "900 K": [4.4, 4.4, 4.3, 4.2]}, "highest_power_factor_over_relaxation_time_1e10_W_per_m_K2_s": {"300 K": 13, "600 K": 21, "900 K": 23}, "doping_at_that_power_factor_per_cm3": {"300 K": 7e+20, "600 K": 1e+21, "900 K": 1e+21}, "seebeck_coefficient_at_that_power_factor_microvolt_per_K": {"300 K": 165, "600 K": 200, "900 K": 231}, "gap_of_these_bands_eV": 4.38}, "structure": {"cell": {"a": 7.48, "b": 7.593, "c": 8.363, "alpha": 72.73, "beta": 75.3, "gamma": 67.4}, "sites": [["Ga", "2i", 0.0273, 0.291, 0.2881], ["Ga", "2i", 0.0935, 0.0899, 0.7048], ["Ga", "2i", 0.1635, 0.6586, 0.0444], ["Ga", "2i", 0.2259, 0.4576, 0.4614], ["Ga", "2i", 0.2768, 0.0415, 0.0368], ["Ga", "2i", 0.3427, 0.8434, 0.4545], ["Ga", "2i", 0.4102, 0.4113, 0.7969], ["Al", "2i", 0.4709, 0.21, 0.2102], ["O", "2i", 0.0376, 0.3103, 0.5267], ["O", "2i", 0.0516, 0.276, 0.0557], ["O", "2i", 0.1235, 0.8831, 0.618], ["O", "2i", 0.1249, 0.8677, 0.1315], ["O", "2i", 0.197, 0.4721, 0.6954], ["O", "2i", 0.2207, 0.4358, 0.2195], ["O", "2i", 0.2924, 0.0622, 0.2753], ["O", "2i", 0.3099, 0.0189, 0.8047], ["O", "2i", 0.3752, 0.6338, 0.3697], ["O", "2i", 0.3802, 0.6229, 0.878], ["O", "2i", 0.4496, 0.2231, 0.4359], ["O", "2i", 0.4619, 0.1936, 0.9779]], "relaxed_in": "r²SCAN", "starting_structure": "an ordered model of a disordered alloy, made by putting other elements into a structure from the Materials Project or the Crystallography Open Database and relaxing it with the learned potential PET-OMat"}, "ground_state": {"method": "r²SCAN", "program": "dft", "energy_above_hull_meV_per_atom": 2, "magnetic_order": "none"}, "notes_on_the_results": {"notes": ["The bands are r²SCAN's, corrected by a fit to HSE06's own levels at 49 k-points. Near the edges the fit misses a point that is left out of it by about 8 meV, on average.", "The bands have a gap of 4.38 eV, against a gap of 3.23 eV in r²SCAN with spin–orbit coupling.", "Within 0.3 eV of their top, the valence bands have maxima at the zone-boundary point k = (0, 0.5, 0.5) (one valley), at a point near k = (−0.03, 0.23, 0.27) (2 valleys, 0.06 eV lower) and at the zone-boundary point k = (0, 0.5, 0.5) (one valley, 0.15 eV lower). Here k is in the reciprocal axes of the conventional cell. Near the valence band's top the fit misses one of HSE06's own levels by 28 meV, so a valley there may be only the fit's, and the holes' masses and coefficients may be well off. Valleys with a barrier of under 15 meV between them count as one.", "The highest power factor is sought among the dopings of 10¹⁷ to 10²¹ per cm³ that give the coefficient the carriers' own sign, and leave the Fermi level within 0.5 eV of the gap. At 600 and 900 K it is still rising at one of those limits."], "on_the_method": {"known_error": "In our only tests with gaps over 1 eV in r²SCAN, on three oxides and TiCoSb, whose gaps reach 2.2 eV, it fell short of all 14 measured coefficients, typically by a third."}}, "run_times": {"this_property": ["r²SCAN+SOC single point with band energies, 9 runs (40 atoms, 3×3×3 k-mesh): from 40 s (bands at 7 k-points) to 89 s (bands at 51 k-points) on 16 vCPUs (AMD EPYC), summing to 11 min.", "Gaussian-process model of a hybrid's correction to the bands, 4 runs: 1 to 3 s each on 4 vCPUs (AMD EPYC), summing to 7 s.", "HSE06+SOC single point with band energies, 7 runs (40 atoms, 12 k-points, bands at 6 k-points, light settings): 2.4 to 3.6 min each on 32 vCPUs (AMD EPYC), summing to 22 min.", "BoltzTraP2, band interpolation and Boltzmann transport (40 atoms, 20 bands, 270 irreducible k-points): 7 s on 4 vCPUs (AMD EPYC).", "BoltzTraP2, band interpolation and search for valleys (40 atoms, 20 bands, 270 irreducible k-points): 3 s on 4 vCPUs (AMD EPYC).", "Together these used 15 vCPU-hours."]}}